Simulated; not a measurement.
{"formula": "CaIrGaSn", "space_group": "Amm2", "property": "electric field gradients and quadrupole couplings", "method": {"name": "r²SCAN", "program": "dft", "known_error": "These runs use's own PAW data, which differ from the ground state's."}, "notes": ["The gradients are for atoms at rest. Vzz is the tensor's principal value of largest size. A coupling is the size of eQVzz/h, for the isotope's tabulated quadrupole moment Q (Stone, IAEA, INDC(NDS)-0833, 2021). A site's number counts its element's sites in the structure's order.", "Spin–orbit coupling is left out, which can move the gradients at and beside Ir and Sn. In our tests it moved some heavy elements' by next to nothing, and Bi's in Bi₂Se₃ by over half."], "caution": "Some of these results are doubtful; see the notes after them.", "structure": {"cell": {"a": 7.374, "b": 4.241, "c": 10.636}, "sites": [["Ca", "2a", 0, 0, 0], ["Ca", "2b", 0.5, 0, 0.1306], ["Ir", "2a", 0, 0, 0.2685], ["Ir", "2b", 0.5, 0, 0.8418], ["Ga", "4c", 0.1925, 0, 0.7184], ["Sn", "4c", 0.2954, 0, 0.4146]], "relaxed_in": "r²SCAN", "starting_structure": "a calculated one from the Open Quantum Materials Database"}, "values": {"sites": {"Ca1": {"Vzz_1e21_V_per_m2": -3.82, "asymmetry": 0.65, "isotope": "43Ca", "quadrupole_coupling_size_MHz": 3.76, "highest_NQR_line_MHz": 0.771}, "Ca2": {"Vzz_1e21_V_per_m2": 3.53, "asymmetry": 0.86, "isotope": "43Ca", "quadrupole_coupling_size_MHz": 3.49, "highest_NQR_line_MHz": 0.687}, "Ir1": {"Vzz_1e21_V_per_m2": 8.37, "asymmetry": 0.85, "Vzz_axis": "along c (towards a neighbouring Ca)", "isotope": "191Ir", "quadrupole_coupling_size_MHz": 165, "highest_NQR_line_MHz": 91.9}, "Ir2": {"Vzz_1e21_V_per_m2": -8.79, "asymmetry": 0.49, "Vzz_axis": "along b", "isotope": "191Ir", "quadrupole_coupling_size_MHz": 173, "highest_NQR_line_MHz": 90.1}, "Ga": {"Vzz_1e21_V_per_m2": 9.72, "asymmetry": 0.01, "isotope": "69Ga", "quadrupole_coupling_size_MHz": 40.2, "highest_NQR_line_MHz": 20.1}, "Sn": {"Vzz_1e21_V_per_m2": 11.7, "asymmetry": 0.3}}}, "ground_state": {"method": "r²SCAN", "program": "dft", "energy_above_hull_meV_per_atom": 24, "magnetic_order": "none"}, "notes_on_the_results": {"notes": ["By Löwdin's projections in the DFT code, Ir1's d orbitals hold 8.21 electrons, and dxy + dx²−y² − (dxz + dyz)/2 − dz² is −0.09, with z along the axis of Vzz; Ir2's d orbitals hold 8.22 electrons, and dxy + dx²−y² − (dxz + dyz)/2 − dz² is −0.01, with z along the axis of Vzz. These counts move charge from anions to cations, so they compare only between sites with like neighbours, and to about 0.03 electron. A positive imbalance makes Vzz more positive, but uneven p orbitals, which aren't counted, often outweigh it.", "The gradient at Ir1 and Ir2 is less sure than the known error says.", "At Ca1, Ca2, Ga and Sn, a coarser mesh of k-points may change the gradient by up to a quarter, or by 0.04 × 10²¹ V/m² where it is small.", "Where the asymmetry is near 1, Vzz's sign and axis say little."]}, "run_times": {"this_property": ["r²SCAN single point with electric field gradients (8 atoms, 2,520 k-points): 3.2 min on 4 vCPUs (Intel Xeon).", "r²SCAN single point with electric field gradients on a coarser k-mesh as a check (8 atoms, 1,344 k-points): 2.8 min on 4 vCPUs (Intel Xeon).", "r²SCAN single point (8 atoms, 540 k-points): 58 s on 4 vCPUs (Intel Xeon).", "Together these used 28 vCPU-minutes."]}}